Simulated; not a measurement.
{"formula": "Sr2YPt4Ga3", "space_group": "P-4m2", "property": "Bader charges", "method": {"name": "r²SCAN, with Bader's analysis of the density", "program": "our DFT code", "known_error": "In our tests on over 100 crystals, our DFT code's and VASP's mean charges of an element differed by 0.01 e in the median, and by about 0.3 e at most, in perchlorates, where our DFT code's match a calculation with all the electrons."}, "notes": ["Sites are numbered by element in the order of the structure's list, and are given only where an element's atoms differ by 0.05 e or more.", "A Bader charge is not an oxidation state: in a salt it's usually smaller, and in an alloy it also counts how the atoms share the space.", "Our own script averages the atoms' charges, and gives any maximum of the density on a bond between two like atoms of a non-metal or metalloid to those atoms.", "Electrons between the atoms, as in an electride, count as an atom's unless the density has a maximum there.", "The values leave out spin–orbit coupling."], "values": {"mean_charges_e": {"Sr": 1.42, "Y": 1.64, "Pt": -1.34, "Ga": 0.29}, "charges_of_unlike_sites_e": {"Pt1": -0.98, "Pt2": -1.0, "Pt3": -1.69, "Ga1": -0.02, "Ga2": 0.45}, "mean_basin_volumes_Å3": {"Sr": 18.4, "Y": 15.6, "Pt": 27.6, "Ga": 16.5}}, "structure": {"cell": {"a": 4.371, "c": 11.115}, "sites": [["Sr", "2g", 0, 0.5, 0.2723], ["Y", "1a", 0, 0, 0], ["Pt", "1c", 0.5, 0.5, 0.5], ["Pt", "1d", 0, 0, 0.5], ["Pt", "2g", 0, 0.5, 0.8455], ["Ga", "1b", 0.5, 0.5, 0], ["Ga", "2g", 0, 0.5, 0.6168]], "relaxed_in": "r²SCAN", "starting_structure": "a calculated one from the Alexandria database"}, "ground_state": {"method": "r²SCAN", "program": "our DFT code", "energy_above_hull_meV_per_atom": 55, "magnetic_order": "none"}, "run_times": {"this_property": ["Our DFT code, r²SCAN single point with Bader charges (10 atoms, 384 k-points): 38 s on 4 vCPUs (AMD EPYC)."]}}